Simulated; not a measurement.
{"formula": "Pt2TaAl", "space_group": "P4/mmm", "property": "plasma frequency and Fermi velocity", "method": {"name": "r²SCAN", "program": "The DFT code and BoltzTraP2 26.3.1", "known_error": "In our tests on 28 metals, its plasma frequencies missed the measured ones by 13% in the median and were mostly too high, most of all in the magnets Fe and FeSn, at 1.7 and 2.6 times the measured."}, "notes": ["BoltzTraP2 interpolated the bands from 720 irreducible k-points. The sums over the Fermi surface are at 300 K, without spin–orbit coupling. The plasma frequency is Drude's, unscreened. All electrons are taken to have one mean free path λ, which isn't calculated. Correlations that make electrons heavier are left out."], "structure": {"cell": {"a": 2.895, "c": 7.265}, "sites": [["Pt", "2g", 0, 0, 0.2749], ["Ta", "1c", 0.5, 0.5, 0], ["Al", "1d", 0.5, 0.5, 0.5]], "relaxed_in": "r²SCAN", "starting_structure": "a calculated one from the Alexandria database"}, "values": {"plasma_frequency_eV": 5.88, "rms_fermi_velocity_1e5_m_per_s": 5.88, "resistivity_times_mean_free_path_1e-16_ohm_m2": 9.1, "lowest_plasma_frequency_eV": 5.47, "highest_plasma_frequency_eV": 6.07, "resistivity_times_mean_free_path_along_best_axis_1e-16_ohm_m2": 8.2, "resistivity_times_mean_free_path_along_worst_axis_1e-16_ohm_m2": 11.7}, "ground_state": {"method": "r²SCAN", "program": "dft", "energy_above_hull_meV_per_atom": 60, "magnetic_order": "none"}, "notes_on_the_results": {"notes": ["The plasma frequency is 6.07 eV in the ab plane and 5.47 along c, with a root mean square of 5.88. On their own k-mesh, these sums have 0.58 states per eV and atom at the Fermi level.", "The resistivity times λ is 8.20 × 10⁻¹⁶ Ω m² in the ab plane and 11.7 along c, with a harmonic mean of 9.10."]}, "run_times": {"this_property": ["r²SCAN single point with band energies, 5 runs (4 atoms, 726 k-points): from 8 s (bands at 126 k-points) to 19 s (bands at 720 k-points) on 4 vCPUs (AMD EPYC), summing to 66 s.", "BoltzTraP2, band interpolation and Boltzmann transport, 3 runs (4 atoms): from 11 s (4 bands, 126 irreducible k-points) to 16 s (4 bands, 720 irreducible k-points) on 4 vCPUs (Intel Xeon), summing to 41 s.", "Together these used 7.1 vCPU-minutes."]}}